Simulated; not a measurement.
{"formula": "FeScTeO6", "space_group": "P4_2nm", "property": "a calculation that gave no result", "of": {"calculation": "magnetocrystalline anisotropy", "settings": {"functional": "r2SCAN", "self-consistent": false}}, "method": {"name": "magnetocrystalline anisotropy, for the crystal as relaxed in r²SCAN+U (U = 2.5 eV on Fe)", "program": "dft"}, "notes": ["The remaining notes are on the crystal's structure and ground state.", "In our tests on oxides, the gap in r²SCAN with a U missed measured ones by 0.5 eV on average, and was about as often too wide as too narrow.", "r²SCAN+U can choose the wrong magnetic order, or give one to a crystal that really has none."], "structure": {"cell": {"a": 4.687, "c": 9.28}, "sites": [["Fe", "2a", 0, 0, 0], ["Sc", "2a", 0, 0, 0.3291], ["Te", "2a", 0, 0, 0.6646], ["O", "4c", 0.186, 0.186, 0.8241], ["O", "4c", 0.1942, 0.1942, 0.5103], ["O", "4c", 0.2079, 0.2079, 0.1609]], "relaxed_in": "r²SCAN+U (U = 2.5 eV on Fe)", "starting_structure": "a calculated one from the Alexandria database"}, "ground_state": {"method": "r²SCAN+U", "program": "dft", "energy_above_hull_meV_per_atom": 18, "magnetic_order": "antiferromagnetic"}, "notes_on_the_results": {"notes": ["The anisotropy is not settled, since the spins' response to spin–orbit coupling comes out unstable. An unstable response may be the method's fault, or the calculated collinear order may be no minimum."]}, "run_times": {"this_calculation": ["r²SCAN single point with force-theorem magnetic anisotropy, stopped by an error, 3 runs (36 atoms, 45 k-points, spin-polarised): 1.8 to 3.6 min each on 16 vCPUs (AMD EPYC), summing to 8.1 min."]}}